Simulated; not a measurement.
{"formula": "C16H16I2O14Zn2", "space_group": "C2", "property": "surface energy and band edges", "of": {"face": "(1 1 0)", "terminations": ["H, with H (out of H2O) at 0.09 Å, HI at 0.43 Å, O at 0.61 Å, O at 0.74 Å, C (out of CHO) at 1.15 Å and C at 1.39 Å beneath it as cut", "HO (out of CHO), with HO (out of H2O) at 1.03 Å and CH at 2.29 Å beneath it as cut"]}, "method": {"name": "r²SCAN+rVV10 on a slab", "program": "dft"}, "notes": ["The cut isn't flat, but goes round some atoms.", "The cut breaks 2.5 Zn–O (1.98 to 2.10 Å) bonds per nm², besides 3.7 H···O (1.82 to 1.99 Å) hydrogen bonds, for the two new faces together.", "The slab's two sides differ, so its energy and stress are their means, and any pair of numbers is in the order of the terminations.", "The slab is bare and stoichiometric. A learned potential (PET-OMat) chose its cut.", "The values leave out spin–orbit coupling.", "The remaining notes are on the crystal's structure and ground state.", "The gap in r²SCAN+rVV10 is typically 20 to 30% too narrow, by our tests."], "caution": "Some of these results are doubtful; see the notes after them.", "values": {"mean_surface_energy_J_per_m2": null, "ionisation_energy_eV": null, "electron_affinity_eV": null}, "structure": {"cell": {"a": 10.79, "b": 9.592, "c": 11.205, "beta": 98.89}, "sites": [["Zn", "2a", 0, 0.0063, 0], ["Zn", "2a", 0, 0.4265, 0], ["H", "4c", 0.0567, 0.8098, 0.3663], ["H", "4c", 0.1052, 0.1, 0.7731], ["H", "4c", 0.1141, 0.6718, 0.0384], ["H", "4c", 0.147, 0.3261, 0.8503], ["H", "4c", 0.1706, 0.5891, 0.1523], ["H", "4c", 0.1624, 0.1868, 0.6785], ["H", "4c", 0.1752, 0.0171, 0.3066], ["H", "4c", 0.2142, 0.455, 0.9213], ["C", "4c", 0.0268, 0.7453, 0.6463], ["C", "4c", 0.0452, 0.6505, 0.5568], ["C", "4c", 0.0835, 0.8517, 0.8486], ["C", "4c", 0.1126, 0.7583, 0.7518], ["C", "4c", 0.1522, 0.5667, 0.5763], ["C", "4c", 0.1756, 0.1978, 0.1273], ["C", "4c", 0.2214, 0.6775, 0.7673], ["C", "4c", 0.2407, 0.5805, 0.6797], ["O", "4c", 0.0127, 0.9575, 0.8209], ["O", "4c", 0.0956, 0.5969, 0.0924], ["O", "4c", 0.1076, 0.3019, 0.1313], ["O", "4c", 0.133, 0.4152, 0.8886], ["O", "4c", 0.1254, 0.8254, 0.9572], ["O", "4c", 0.1692, 0.1697, 0.764], ["O", "4c", 0.1621, 0.1032, 0.0469], ["I", "4c", 0.1813, 0.4178, 0.4461]], "relaxed_in": "r²SCAN+rVV10", "starting_structure": "a measured one from the Crystallography Open Database", "slab": {"atoms": 150, "thickness_A": 21.4, "surface_cell": {"a": 7.22, "b": 11.2, "gamma": 83.4}}}, "ground_state": {"method": "r²SCAN+rVV10", "program": "dft", "energy_above_hull_meV_per_atom": 155, "magnetic_order": "none"}, "notes_on_the_results": {"notes": ["As cut, the slab has an electric field inside, from a polar cut or from charge that passes between its sides, and it wasn't relaxed. Another termination of this face needn't have one. Such a field tilts a slab's levels, and makes its energy depend on its thickness. So its figures are unreliable, and none is given as a value."], "on_the_method": {"known_error": "None applies, since it gives no value."}}, "run_times": {"this_property": ["The learned potential PET-OMat, first guess at the structure, which DFT may not use (50 atoms): 21 s on 4 vCPUs (AMD EPYC).", "The learned potential PET-OMat, screening and relaxations of candidate slabs, 8 runs: from 10 s (at most 128 atoms) to 13 min (at most 200 atoms, 7 faces) on 16 vCPUs, summing to 48 min.", "r²SCAN+rVV10 single point, 18 runs: from 10 s (50 atoms, 30 k-points) to 11 min (150 atoms, 40 k-points, cell with vacuum) on 16 vCPUs, summing to 48 min.", "r²SCAN+rVV10 relaxation in a fixed cell, 3 runs (4 k-points, cell with vacuum): from 2.1 min (150 atoms, 11 steps) to 5.9 min (250 atoms, 17 steps) on 16 vCPUs (Intel Xeon), summing to 10 min.", "r²SCAN+rVV10 single point with band energies, 3 runs: from 6 s (50 atoms, 12 k-points, bands at 1 k-point) to 2.5 min (250 atoms, 6 k-points, bands at 12 k-points, cell with vacuum) on 16 vCPUs, summing to 2.9 min.", "HSE06 single point with band energies (50 atoms, 12 k-points, bands at 3 k-points): 74 s on 16 vCPUs (Intel Xeon).", "HSE06 single point (150 atoms, 2 k-points, cell with vacuum): 85 s on 16 vCPUs (AMD EPYC).", "Together these used 30 vCPU-hours.", "These runs were for 6 cuts of its faces together."]}}